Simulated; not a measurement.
{"formula": "KNbWO6", "space_group": "Ima2", "property": "refractive index and optical absorption", "method": {"name": "r²SCAN by independent particles, moved to HSE06's gap, without excitons, local fields, phonons or spin–orbit coupling", "program": "dft", "known_error": "In our tests on 54 crystals with direct gaps over 1.2 eV, it missed the refractive index measured below the gap by 3% on average, while Abbe numbers were about a quarter too high, and absorption near the edge was often only half the measured."}, "notes": ["If p, d or f levels of W form a band edge, spin–orbit coupling mixes them, which can brighten a weak or forbidden transition, though not one that parity forbids.", "The onsets share the error of HSE06's gap. In our tests on 35 oxides of early transition metals to which it gave over 4 eV, HSE06's gap was always wider than the measured one, mostly an edge of absorption, by 1.0 eV on average.", "Coordinates of k are in the reciprocal axes of the conventional cell.", "The remaining notes are on the crystal's structure and ground state.", "In a wide-gap oxide of Ti, V, Nb, Ta, Mo or W, the gap in r²SCAN is typically 0 to 15% below the measured edge of absorption, by our tests.", "With spin–orbit coupling a gap in r²SCAN is usually too narrow, so it needn't be nearer the real one than the gap without."], "caution": "Some of these results are doubtful; see the notes after them.", "values": {"refractive_index_at_long_wavelengths": 2.03, "electronic_permittivity": 4.14, "refractive_index_at_589_nm": 2.1, "refractive_index_at_589_nm_by_polarisation": {"along a": 2.16, "along b": 2.12, "along c": 2.03}, "birefringence_at_long_wavelengths": 0.107, "birefringence_at_589_nm": 0.126, "abbe_number": 21, "onset_of_direct_absorption_at_1_per_μm_eV": 4.76, "onset_above_band_gap_eV": 0.09, "onset_of_direct_absorption_at_10_per_μm_eV": 4.87, "direct_absorption_at_589_nm_per_μm": 0, "efficiency_of_an_ideal_solar_cell_0.5_μm_thick_by_direct_absorption_percent": 0.0}, "structure": {"cell": {"a": 7.332, "b": 10.204, "c": 7.603}, "sites": [["K", "4b", 0.25, 0.1635, 0], ["Nb", "4a", 0, 0, 0.3838], ["W", "4b", 0.25, 0.7521, 0.6549], ["O", "4b", 0.25, 0.067, 0.3584], ["O", "4b", 0.25, 0.6815, 0.369], ["O", "8c", 0.0676, 0.6295, 0.6822], ["O", "8c", 0.0697, 0.63, 0.0498]], "relaxed_in": "r²SCAN", "starting_structure": "a calculated one from the Materials Project"}, "ground_state": {"method": "r²SCAN", "program": "dft", "energy_above_hull_meV_per_atom": 0, "magnetic_order": "none"}, "notes_on_the_results": {"notes": ["Every transition is moved up by 1.00 eV, which makes the least direct gap 4.69 eV, as in HSE06. That is also its band gap, to within 0.02 eV.", "The transition across r²SCAN's least direct gap, at a point near k = (0.67, 0, 0), is weak: its Kane energy 2|p|²/m is 0.02 eV, as a mean over polarisations (0.00 along a, 0.06 along b and 0.00 along c). The first transition at that point whose mean Kane energy is 1 eV or more lies 0.55 eV higher.", "The polarisations' onsets lie close together: their spread, from where one reaches 1 per μm to where all do, is 0.05 eV.", "Up to 12 eV, the mean ε₂, smoothed by 0.1 eV, has peaks of 9.9 at 5.7 eV and 3.1 at 10.8 eV.", "Spin–orbit coupling, which is left out, narrows the least direct gap by 0.10 eV, and may move the onsets by as much.", "The remaining notes are on the crystal's structure and ground state.", "The crystal's relaxation moved far from the starting structure."]}, "run_times": {"this_property": ["HSE06 single point with band energies (18 atoms, 3×3×3 k-mesh, bands at 6 k-points): 33 s on 16 vCPUs (Intel Xeon).", "r²SCAN single point with independent-particle optics (18 atoms, 4×4×4 k-mesh, 151 bands, k·p interpolation between the k-points): 2.6 min on 4 vCPUs (Intel Xeon).", "r²SCAN single point with independent-particle optics (18 atoms, 4×4×4 k-mesh, 1 k-point for the optics, 53 empty bands): 55 s on 4 vCPUs (Intel Xeon).", "Together these used 23 vCPU-minutes."]}}